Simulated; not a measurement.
{"formula": "Hf2TiNi3PdAs4", "space_group": "Pm", "property": "plasma frequency and Fermi velocity", "method": {"name": "r²SCAN", "program": "The DFT code and BoltzTraP2 26.3.1", "known_error": "In our tests on 28 metals, its plasma frequencies missed the measured ones by 13% in the median and were mostly too high, most of all in the magnets Fe and FeSn, at 1.7 and 2.6 times the measured."}, "notes": ["BoltzTraP2 interpolated the bands from 819 irreducible k-points. The sums over the Fermi surface are at 300 K, without spin–orbit coupling. The plasma frequency is Drude's, unscreened. All electrons are taken to have one mean free path λ, which isn't calculated. Correlations that make electrons heavier are left out."], "caution": "Some of these results are doubtful; see the notes after them.", "values": {"plasma_frequency_eV": 0.85, "rms_fermi_velocity_1e5_m_per_s": 2.19, "resistivity_times_mean_free_path_1e-16_ohm_m2": 160, "lowest_plasma_frequency_eV": 0.56, "highest_plasma_frequency_eV": 1.12, "resistivity_times_mean_free_path_along_best_axis_1e-16_ohm_m2": 94.6, "resistivity_times_mean_free_path_along_worst_axis_1e-16_ohm_m2": 341}, "structure": {"cell": {"a": 6.382, "b": 3.77, "c": 7.282, "beta": 90.38}, "sites": [["Hf", "1a", 0, 0, 0], ["Hf", "1b", 0.0702, 0.5, 0.3841], ["Ti", "1a", 0.5133, 0, 0.8791], ["Ni", "1a", 0.9097, 0, 0.6325], ["Ni", "1b", 0.1541, 0.5, 0.7496], ["Ni", "1b", 0.6964, 0.5, 0.1276], ["Pd", "1a", 0.3932, 0, 0.2657], ["As", "1a", 0.297, 0, 0.5939], ["As", "1a", 0.7785, 0, 0.3221], ["As", "1b", 0.3027, 0.5, 0.0504], ["As", "1b", 0.7746, 0.5, 0.7944]], "relaxed_in": "r²SCAN", "starting_structure": "a calculated one from the Open Quantum Materials Database"}, "ground_state": {"method": "r²SCAN", "program": "dft", "energy_above_hull_meV_per_atom": 9, "magnetic_order": "none"}, "notes_on_the_results": {"notes": ["The plasma frequency is 1.12 eV along b, 0.76 at 18° from [101] and 0.56 at 23° from a, with a root mean square of 0.85. On their own k-mesh, these sums have 0.091 states per eV and atom at the Fermi level.", "The resistivity times λ is 94.6 × 10⁻¹⁶ Ω m² along b, 189 at 17° from the normal to the ab plane and 341 at 17° from a, with a harmonic mean of 160.", "In this method it has few carriers, whose number rests on a slight overlap of the bands, so these figures are only rough."]}, "run_times": {"this_property": ["r²SCAN single point with band energies, 5 runs (11 atoms, 252 k-points): from 21 s (bands at 124 k-points) to 63 s (bands at 819 k-points) on 16 vCPUs (AMD EPYC), summing to 3.2 min.", "BoltzTraP2, band interpolation and Boltzmann transport, 3 runs (11 atoms, 4 bands): from 2 s (124 irreducible k-points) to 4 s (819 irreducible k-points) on 4 vCPUs (Intel Xeon), summing to 9 s.", "Together these used 52 vCPU-minutes."]}}